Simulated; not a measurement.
{"formula": "Ag5SbS4Br2", "space_group": "Amm2", "property": "effective masses", "method": {"name": "r²SCAN without spin–orbit coupling or phonons, as the bare bands' conductivity masses, averaged over each edge's carriers at 300 K", "program": "The DFT code and BoltzTraP2 26.3.1"}, "notes": ["A carrier's mass is the harmonic mean over directions.", "The distance to the next band is the least at one k-point, among the states within 0.1 eV of the edge.", "Spin–orbit coupling on its heavy atoms can change the masses markedly.", "Coordinates of k are in the reciprocal axes of the conventional cell.", "The remaining notes are on the crystal's structure and ground state.", "r²SCAN puts Cu's and Ag's filled d levels too high, so such a compound's gap is typically 0.6 to 1.1 eV too narrow, and can close."], "caution": "Some of these results are doubtful; see the notes after them.", "structure": {"cell": {"a": 7.771, "b": 11.672, "c": 6.377}, "sites": [["Ag", "2a", 0, 0, 0], ["Ag", "8f", 0.2784, 0.1928, 0.435], ["Sb", "2b", 0.5, 0, 0.028], ["S", "4c", 0.2533, 0, 0.2478], ["S", "4e", 0.5, 0.1649, 0.8086], ["Br", "4d", 0, 0.1685, 0.6975]], "relaxed_in": "r²SCAN", "starting_structure": "a calculated one, made by putting other elements into a structure from the Materials Project or the Crystallography Open Database and relaxing it with the learned potential PET-OMat"}, "values": {"electron_mass_mₑ": 0.25, "electron_masses_by_direction_mₑ": {"along b": 0.19, "along c": 0.28, "along a": 0.29}, "electron_density_of_states_mass_mₑ": 0.23, "effective_density_of_conduction_states_at_300_K_per_cm3": 2.9e+18, "conduction_bottom_at": "Γ", "distance_to_the_next_conduction_band_eV": 1.81, "hole_mass_mₑ": 2.1, "hole_masses_by_direction_mₑ": {"along a": 1.8, "along b": 1.8, "along c": 3.2}, "hole_density_of_states_mass_mₑ": 4.9, "effective_density_of_valence_states_at_300_K_per_cm3": 2.7e+20, "valence_top_at": "near k = (0, 1, 0.17)", "distance_to_the_next_valence_band_eV": 0.0}, "ground_state": {"method": "r²SCAN", "program": "dft", "energy_above_hull_meV_per_atom": 7, "magnetic_order": "none"}, "notes_on_the_results": {"notes": ["The gap of these bands, 0.97 eV, is well under HSE06's with spin–orbit coupling, 1.64, so a light band's mass is probably too light."], "on_the_method": {"known_error": "These bands' gap is far from HSE06's, which our tests don't cover, and a light band's mass can then be off by a factor of two or more."}}, "run_times": {"this_property": ["r²SCAN single point with band energies, 2 runs (12 atoms, 72 k-points): 17 s (bands at 1 k-point) and 40 s (bands at 51 k-points) on 4 vCPUs (Intel Xeon).", "r²SCAN single point with band energies, 5 runs (12 atoms, 72 k-points): from 24 s (bands at 274 k-points) to 44 s (bands at 320 k-points) on 16 vCPUs, summing to 2.8 min.", "BoltzTraP2, band interpolation and Boltzmann transport (12 atoms, 6 bands, 611 irreducible k-points): 29 s on 4 vCPUs (AMD EPYC).", "Together these used 51 vCPU-minutes."]}}